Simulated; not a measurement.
{"title": "The residual resistivity of Ru (hcp) with C between the sites, 3.1 for each 100 of all its sites", "composition, at.%": {"Ru": 97.0, "C": 3.0}, "the perfect crystal": "Ru (hcp), P6_3/mmc (194)", "series": ["The residual resistivity of Ru (hcp) with C between the sites", "The residual resistivity of Ru (hcp) with defects, about 3 for each 100 of all the crystal's sites", "The residual resistivity of conductors with C between the sites, about 3 for each 100 of all the crystal's sites"], "method": "The Kubo–Greenwood formula, summed by our own script on the levels and velocities of plane-wave PAW DFT in VASP 6.6.1, in r²SCAN, PBEsol and LDA, all on structures that PBEsol relaxed at 520 eV on 2×2×2 k-points. Each method has one self-consistent run on each cell, on 8 other inequivalent k-points, at 400 eV, with a Gaussian smearing of 0.1 eV and the PBE PAW datasets C and Ru. The runs have no spin, and no moments were tried. A periodic cell conducts perfectly by itself, so each one's conductivity, as a mean over directions, was summed with an added scattering rate η of 0.1 to 0.5 eV (a Lorentzian's half width), and fitted to 1/(ρ + aη) + cη. The result is the cells' mean ρ, and the extrapolation is our own. The atoms are at rest, so it leaves out phonons, as well as grain boundaries, surfaces, spin–orbit coupling and localisation beyond the cell.", "structures found by": "Three supercells of different shapes each had 192 Ru sites. In each, 6 C atoms were put at random, but at least 2.45 Å apart, on images of one place. That place is the lowest that the learned potential PET-MAD found for a lone one, by relaxing it from 4 holes and points between neighbours. Each cell was shaken and relaxed on PET-MAD, and PBEsol then relaxed its atoms and its cell. The disorder is frozen in, and wasn't annealed. We didn't calculate whether the crystal would hold so much, or would hold it in this form, so a real film may instead have other defects, clusters or a second phase.", "our tests": "We compared about 680 of our results with about 3 defects for each 100 sites, in PBEsol, with the dilute limit by another method and program, which they needn't match exactly. In hosts with ample carriers, about 530 defects with no spin gave a median of 0.99 times that limit, with four fifths between 0.78 and 1.22 times, and all between 0.3 and 2.5. Another 70 weak scatterers, whose limit is under 5 µΩ·cm, gave 0.8 to 2.3 times, and 34 that were run with spin 0.2 to 1.9. In semimetals and other hosts with few carriers, 46 gave 0.1 to 3.3 times. That leaves out the cases that we call unresolved and ten whose guests lay in another place, and no larger amount was compared. The functionals share these errors, so their spread is no bound on them.", "lab check": "This method narrowly passed its lab check on crystals. r²SCAN (or PBEsol, for three with moments) was off by a factor of 1.32 on average, where our limit for passing is 1.35, against the measured residual resistivities of 21 crystals with 2 to 26% of vacancies or solutes. It gave 0.6 to 1.3 times the measured value, but 3.5 times for one nitride whose perfect crystal is unstable. It put in the right order all ten pairs that differ only in amount, and whose measured values differ by over 20%. None had interstitials or exchanged atoms, and none was of NiAl, TiN, Ru, Mo, Rh or Ir.", "results": {"r²SCAN": {"the residual resistivity, in µΩ·cm": 9.7, "the same from each cell alone, µΩ·cm": [8.7, 10, 10.4], "the same from η of 0.2 to 0.6 eV, µΩ·cm": 10.5, "the same for the perfect crystal, which should give zero, µΩ·cm": 0.3, "states at the Fermi level, per eV and atom": 0.79, "the perfect crystal's states there": 0.83}, "PBEsol": {"the residual resistivity, in µΩ·cm": 9.7, "the same from each cell alone, µΩ·cm": [8.6, 9.9, 10.5], "the same from η of 0.2 to 0.6 eV, µΩ·cm": 10.6, "the same for the perfect crystal, which should give zero, µΩ·cm": 0.3, "states at the Fermi level, per eV and atom": 0.82, "the perfect crystal's states there": 0.85}, "LDA": {"the residual resistivity, in µΩ·cm": 9.6, "the same from each cell alone, µΩ·cm": [8.6, 9.8, 10.4], "the same from η of 0.2 to 0.6 eV, µΩ·cm": 10.5, "the same for the perfect crystal, which should give zero, µΩ·cm": 0.3, "states at the Fermi level, per eV and atom": 0.82, "the perfect crystal's states there": 0.86}}, "the methods' range, as % of their mean": 1, "the resistivity over the number of defects for each 100 of all the sites, µΩ·cm": {"r²SCAN": 3.1, "PBEsol": 3.1, "LDA": 3.1}, "each element's rough share of the states at the Fermi level within the atoms' spheres, in r²SCAN, %": {"Ru": 100, "C": 0}, "the relaxed cells, in PBEsol": {"density, g/cm³": 12.5, "the perfect crystal's density, g/cm³": 12.7, "swelling over the perfect crystal with as many sites, % by volume (unsure by 0.5 points or more)": 1.8, "a guest's mean number of host atoms within 1.25 times its distance from the second nearest": {"Ru": 6.0}, "the largest principal strain of any cell against the perfect crystal, at equal volumes, % (unsure by up to 2 points)": 0.1, "rms move of the atoms from their sites, Å": 0.06, "shortest and typical distance from an atom of the first element to the nearest of the second, Å": {"C–C": [2.74, 5.07], "C–Ru": [1.96, 1.98], "Ru–Ru": [2.51, 2.6]}}, "the first cell": {"vectors, Å": [[5.411, -9.364, -8.528], [10.809, -0.001, 8.52], [-5.407, -9.358, 8.524]], "atoms, Å": [["C", -1.35, -11.7, 4.26], ["C", 12.16, -7.04, 2.13], ["C", 9.48, -11.69, 4.25], ["C", -2.71, -9.34, 8.53], ["C", 8.1, -14.06, 4.26], ["C", 5.41, -4.7, 0.0], ["Ru", 1.37, -14.83, 1.07], ["Ru", 2.72, -15.59, 3.23], ["Ru", 0.01, -12.47, 1.05], ["Ru", 1.38, -13.28, 3.18], ["Ru", 0.09, -12.53, 5.35], ["Ru", 1.46, -13.22, 7.45], ["Ru", -1.34, -10.02, 5.35], ["Ru", 0.05, -10.89, 7.44], ["Ru", -2.69, -7.79, 5.31], ["Ru", -1.26, -8.5, 7.45], ["Ru", 2.72, -17.05, 1.11], ["Ru", 4.07, -17.94, 3.21], ["Ru", 4.07, -14.82, 5.33], ["Ru", 5.39, -15.61, 7.48], ["Ru", 2.71, -12.48, 1.06], ["Ru", 4.06, -13.25, 3.19], ["Ru", 2.7, -12.47, 5.3], ["Ru", 4.04, -13.25, 7.46], ["Ru", 1.37, -10.13, 1.04], ["Ru", 2.7, -10.91, 3.18], ["Ru", 1.39, -10.11, 5.33], ["Ru", 2.71, -10.92, 7.46], ["Ru", 1.35, -10.14, 9.59], ["Ru", 2.69, -10.91, 11.72], ["Ru", 0.0, -7.8, 1.06], ["Ru", 1.36, -8.58, 3.19], ["Ru", 0.01, -7.79, 5.3], ["Ru", 1.36, -8.57, 7.46], ["Ru", 0.04, -7.77, 9.61], ["Ru", 1.36, -8.57, 11.72], ["Ru", -1.34, -5.45, 5.32], ["Ru", 0.01, -6.24, 7.45], ["Ru", 4.06, -14.82, 1.05], ["Ru", 5.39, -15.62, 3.18], ["Ru", 2.72, -12.5, -3.2], ["Ru", 4.07, -13.26, -1.07], ["Ru", 6.67, -14.86, 5.37], ["Ru", 8.11, -15.61, 7.45], ["Ru", 5.4, -12.46, 1.02], ["Ru", 6.65, -13.23, 3.13], ["Ru", 5.38, -12.46, 5.34], ["Ru", 6.74, -13.25, 7.48], ["Ru", 5.4, -12.48, 9.59], ["Ru", 6.71, -13.25, 11.71], ["Ru", 4.06, -10.15, -3.19], ["Ru", 5.41, -10.92, -1.08], ["Ru", 4.05, -10.15, 1.06], ["Ru", 5.41, -10.92, 3.19], ["Ru", 4.05, -10.13, 5.32], ["Ru", 5.39, -10.91, 7.46], ["Ru", 4.06, -10.13, 9.59], ["Ru", 5.4, -10.92, 11.72], ["Ru", 2.7, -7.82, -3.19], ["Ru", 4.06, -8.59, -1.07], ["Ru", 2.7, -7.8, 1.06], ["Ru", 4.05, -8.58, 3.2], ["Ru", 2.71, -7.79, 5.32], ["Ru", 4.07, -8.57, 7.45], ["Ru", 2.71, -7.81, 9.54], ["Ru", 4.05, -8.58, 11.71], ["Ru", 8.11, -17.2, 5.33], ["Ru", 9.48, -17.95, 7.42], ["Ru", 1.35, -5.47, 1.07], ["Ru", 2.69, -6.24, 3.23], ["Ru", 1.35, -5.45, 5.33], ["Ru", 2.7, -6.24, 7.44], ["Ru", 6.76, -14.82, 1.03], ["Ru", 8.12, -15.69, 3.13], ["Ru", -0.01, -3.13, 1.07], ["Ru", 1.35, -3.9, 3.21], ["Ru", 5.42, -12.49, -3.2], ["Ru", 6.76, -13.25, -1.08], ["Ru", 9.5, -14.82, 9.54], ["Ru", 0.0, -15.6, 3.2], ["Ru", 8.0, -12.4, 5.41], ["Ru", 9.46, -13.25, 7.48], ["Ru", 8.09, -12.48, 9.57], ["Ru", -1.34, -13.36, 3.16], ["Ru", 6.74, -10.14, 1.02], ["Ru", 8.02, -10.85, 3.13], ["Ru", 6.72, -10.11, 5.34], ["Ru", 8.1, -10.89, 7.52], ["Ru", 6.73, -10.12, 9.57], ["Ru", 8.02, -10.86, 11.68], ["Ru", 6.71, -10.13, 13.85], ["Ru", -2.72, -11.01, 7.44], ["Ru", 5.42, -7.83, -3.22], ["Ru", 6.76, -8.59, -1.07], ["Ru", 5.4, -7.84, 1.08], ["Ru", 6.75, -8.58, 3.2], ["Ru", 5.4, -7.79, 5.32], ["Ru", 6.75, -8.57, 7.46], ["Ru", 5.42, -7.8, 9.57], ["Ru", 6.76, -8.59, 11.71], ["Ru", 5.4, -7.78, 13.81], ["Ru", -4.14, -8.52, 7.42], ["Ru", 4.06, -5.5, -3.17], ["Ru", 5.41, -6.36, -1.09], ["Ru", 3.96, -5.52, 1.11], ["Ru", 5.39, -6.25, 3.21], ["Ru", 4.05, -5.46, 5.32], ["Ru", 5.41, -6.24, 7.44], ["Ru", 4.06, -5.48, 9.51], ["Ru", 5.44, -6.25, 11.69], ["Ru", 9.55, -14.89, 5.36], ["Ru", 10.84, -15.61, 7.47], ["Ru", -2.81, -12.54, 5.33], ["Ru", 3.96, -3.87, -1.08], ["Ru", 2.67, -3.14, 1.1], ["Ru", 4.05, -3.9, 3.22], ["Ru", 2.7, -3.12, 5.33], ["Ru", 4.05, -3.9, 7.44], ["Ru", 8.11, -12.49, 1.02], ["Ru", 9.58, -13.34, 3.08], ["Ru", 1.26, -0.83, 1.11], ["Ru", 2.7, -1.57, 3.21], ["Ru", 6.76, -10.15, -3.2], ["Ru", 8.11, -10.93, -1.08], ["Ru", -0.03, -17.15, 1.08], ["Ru", 6.77, -8.59, -5.32], ["Ru", 10.92, -12.52, 5.37], ["Ru", 1.37, -13.27, -1.03], ["Ru", 9.47, -10.14, 1.03], ["Ru", 10.9, -10.9, 3.13], ["Ru", 9.44, -10.06, 5.38], ["Ru", 10.82, -10.91, 7.48], ["Ru", 9.47, -10.12, 9.58], ["Ru", 0.1, -10.86, 3.15], ["Ru", 8.12, -7.81, -3.21], ["Ru", 9.45, -8.6, -1.1], ["Ru", 8.11, -7.81, 1.06], ["Ru", 9.43, -8.57, 3.2], ["Ru", 8.11, -7.81, 5.34], ["Ru", 9.46, -8.56, 7.5], ["Ru", 8.1, -7.79, 9.58], ["Ru", -1.35, -8.54, 3.18], ["Ru", 1.35, -14.82, 5.32], ["Ru", 8.14, -6.27, -1.09], ["Ru", 6.84, -5.53, 1.12], ["Ru", 8.12, -6.25, 3.23], ["Ru", 6.75, -5.46, 5.32], ["Ru", 8.1, -6.24, 7.45], ["Ru", 6.77, -5.46, 9.57], ["Ru", 8.11, -6.24, 11.71], ["Ru", 12.17, -14.81, 5.31], ["Ru", 2.71, -15.56, -1.09], ["Ru", 5.42, -3.02, 1.11], ["Ru", 6.76, -3.89, 3.22], ["Ru", 5.4, -3.13, 5.33], ["Ru", 6.76, -3.91, 7.44], ["Ru", 10.84, -12.49, 0.99], ["Ru", 12.2, -13.28, 3.16], ["Ru", -1.26, -10.18, 9.64], ["Ru", 5.41, -1.56, 3.25], ["Ru", 9.46, -10.16, -3.2], ["Ru", 10.81, -10.93, -1.09], ["Ru", 12.19, -10.15, 5.37], ["Ru", 2.71, -10.93, -1.06], ["Ru", 10.72, -7.87, 1.02], ["Ru", 12.17, -8.7, 3.23], ["Ru", 10.79, -7.82, 5.35], ["Ru", 1.36, -8.58, -1.06], ["Ru", 9.42, -5.45, 1.05], ["Ru", 10.72, -6.2, 3.24], ["Ru", 9.44, -5.46, 5.36], ["Ru", 10.8, -6.25, 7.46], ["Ru", 9.45, -5.47, 9.59], ["Ru", 0.01, -6.23, 3.19], ["Ru", 2.74, -12.45, 9.62], ["Ru", 9.45, -3.9, 3.21], ["Ru", 8.1, -3.12, 5.33], ["Ru", 9.45, -3.91, 7.46], ["Ru", 8.12, -3.13, 9.58], ["Ru", -1.33, -3.91, 3.2], ["Ru", 6.75, -0.78, 5.33], ["Ru", 8.11, -1.57, 7.44], ["Ru", 12.17, -10.17, 1.0], ["Ru", 13.52, -10.93, 3.19], ["Ru", 5.4, -17.16, 5.33], ["Ru", 12.16, -8.59, -1.09], ["Ru", 13.6, -7.87, 1.01], ["Ru", 4.09, -8.61, -5.31], ["Ru", 6.76, -14.72, 9.55], ["Ru", 13.61, -6.2, 3.22], ["Ru", 12.15, -5.45, 5.34], ["Ru", 2.67, -6.27, -1.08], ["Ru", 10.8, -3.13, 5.33], ["Ru", 1.34, -3.91, -1.03], ["Ru", 4.04, -10.15, 13.84], ["Ru", 10.76, -1.59, 7.44], ["Ru", 14.88, -10.15, 1.06], ["Ru", 5.4, -10.94, -5.3]]}, "run_times": ["relaxations with the learned potential PET-MAD, and not DFT, 5 runs (57 to 198 atoms): 32 to 64 s each on 4 vCPUs (AMD EPYC).", "PBEsol relaxation, in VASP, 4 runs (192 to 198 atoms): 1,286 to 5,691 s each on 32 vCPUs (AMD EPYC, Intel Xeon).", "r²SCAN single point with optical matrix elements, in VASP, 6 runs (192 to 198 atoms): 2,224 to 4,080 s each on 32 vCPUs (AMD EPYC, Intel Xeon).", "PBEsol single point with optical matrix elements, in VASP, 6 runs (192 to 198 atoms): 2,045 to 3,162 s each on 32 vCPUs (AMD EPYC, Intel Xeon).", "LDA single point with optical matrix elements, in VASP, 6 runs (192 to 198 atoms): 1,650 to 3,505 s each on 32 vCPUs (AMD EPYC, Intel Xeon)."]}